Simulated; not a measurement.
{"material": "β-Al₁.₅Ga₀.₅O₃/β-AlGaO₃ on β-AlGaO₃(001)", "family": "junctions of β-Ga₂O₃'s alloys", "design": {"substrate": "beta-AlGaO3", "face": "001", "first": "beta-Al1.5Ga0.5O3", "second": "beta-AlGaO3"}, "junction": "β-Al₁.₅Ga₀.₅O₃/β-AlGaO₃ on β-AlGaO₃(001)", "structure": "β-gallia", "substrate": "β-AlGaO₃", "face": "(001)", "method": {"program": "dft", "version": "0.2.0 for most permittivities and relaxations of superlattices", "settings": "PAW at 520 eV. Each layer is relaxed in r²SCAN as a strained bulk crystal. Its band edges are those of a dielectric-dependent hybrid, which is PBE0 with its share of exact exchange set once to the inverse of the layer's electronic permittivity in r²SCAN. r²SCAN adds the shifts from a finer k-mesh and from spin–orbit coupling. The potentials at the atoms of an r²SCAN superlattice line up the two layers, whose middles are held while the interfaces relax, and the barriers are the mean of its two interfaces'."}, "check_against_measurements": {"summary": "The barrier for electrons was compared with 10 measured junctions of β-(Al,Ga)₂O₃ on β-Ga₂O₃ (Bhuiyan et al., 2020, 2021 and 2023; Wakabayashi et al., 2018), each a valence offset from photoemission plus measured gaps, with up to 52% Al, which was rounded to eighths. Its mean error was 0.07 eV in a value and 0.12 eV in a change between two junctions, but nine of the ten come from one laboratory and are uncertain by 0.15 to 0.2 eV, and four are on (100), which isn't offered here since its calculated value depends by up to 0.2 eV on where the alloy's cell is cut. The barrier for holes, on which the type of alignment rests, failed its check, and the face's effect, alloys with In or more Al, other substrates and the gaps are unchecked.", "properties": {"barrier for electrons": {"bar": "met", "least_change_taken_as_resolved": "0.2 eV"}}, "failed": {"barrier for holes": "an error in a change of 0.133 eV, against a bar of 0.06 and 0.125 for predicting no change"}}, "warnings": "An alloy is one small ordered cell, the interfaces are undoped, and the atoms don't vibrate. Whether a layer could be grown, or would relax its strain, separate or take another structure, is untested.", "definitions": "The barrier for electrons is the second layer's conduction edge less the first's, and that for holes is the first's valence edge less the second's. Of the four methods, the last is the result, and the only one that the check against measurements speaks of. The substrate only sets the lattice in the plane. Strain is positive under tension, against a lattice that in an alloy is interpolated linearly between calculated ones.", "barriers_from_the_first_layer_into_the_second_eV": {"r²SCAN": {"electrons": -0.347, "holes": -0.043}, "HSE06": {"electrons": -0.316, "holes": -0.055}, "dielectric-dependent hybrid": {"electrons": -0.38, "holes": -0.181}, "that hybrid with spin–orbit coupling": {"electrons": -0.38, "holes": -0.181}}, "calculated_alignment": "straddling (type I)", "layers": [{"material": "β-Al₁.₅Ga₀.₅O₃", "is_an_ordered_model_of_an_alloy": true, "strains_along_the_cell_vectors_in_the_plane_percent": [0.94, 1.09], "principal_strains_in_the_plane_percent": [0.94, 1.09], "strain_along_the_growth_percent": -0.62, "mean_bonds_A": {"Al–O": 1.939, "Al–O in tetrahedra": 1.777, "Ga–O in tetrahedra": 1.843}, "electronic_permittivity_r2scan": 3.16, "share_of_exact_exchange": 0.316, "orbitals_of_the_edges_r2scan": {"valence": {"O 2p": 0.98, "Al 3p": 0.01}, "conduction": {"O 2s": 0.3, "O 2p": 0.084, "Al 3s": 0.263, "Al 3p": 0.015, "Ga 4s": 0.336}}, "gap_eV": {"r²SCAN": 4.336, "HSE06": 5.466, "dielectric-dependent hybrid": 6.909, "that hybrid with spin–orbit coupling": 6.909}, "structure_before_relaxing_A": {"symbols": ["O", "O", "O", "O", "O", "O", "O", "O", "O", "O", "O", "O", "Al", "Al", "Al", "Al", "Al", "Ga", "Al", "Ga"], "cell": [[12.031, 0.0, 0.0], [0.0, 2.974, 0.0], [-1.361651, 0.0, 5.465754]], "positions": [[1.835333, 0.0, 0.601233], [7.850833, 1.487, 0.601233], [5.617432, 0.0, 1.404699], [11.632932, 1.487, 1.404699], [9.354596, 0.0, 2.388534], [3.339096, 1.487, 2.388534], [1.314754, 0.0, 3.077219], [7.330254, 1.487, 3.077219], [5.051917, 0.0, 4.061055], [-0.963583, 1.487, 4.061055], [8.834016, 0.0, 4.864521], [2.818516, 1.487, 4.864521], [7.512902, 0.0, 1.716247], [1.497402, 1.487, 1.716247], [3.156447, 0.0, 3.749507], [9.171947, 1.487, 3.749507], [10.669072, 0.0, 1.120479], [4.653572, 1.487, 1.120479], [0.000278, 0.0, 4.345274], [6.015778, 1.487, 4.345274]]}, "structure_after_relaxing_A": {"symbols": ["O", "O", "O", "O", "O", "O", "O", "O", "O", "O", "O", "O", "Al", "Al", "Al", "Al", "Al", "Ga", "Al", "Ga"], "cell": [[12.031, 0.0, 0.0], [0.0, 2.974, 0.0], [-1.395696, 0.0, 5.464611]], "positions": [[1.722427, -0.0, 0.595255], [7.842349, 1.487, 0.630036], [5.691074, 0.0, 1.434092], [11.601504, 1.487, 1.407299], [9.372116, -0.0, 2.366756], [3.250734, 1.487, 2.37423], [1.263188, 0.0, 3.097855], [7.38457, 1.487, 3.090381], [4.94423, -0.0, 4.030519], [-0.9662, 1.487, 4.057312], [8.912877, 0.0, 4.869356], [2.792955, 1.487, 4.834575], [7.53922, 0.0, 1.743433], [1.423049, 1.487, 1.715823], [3.096084, -0.0, 3.721178], [9.212255, 1.487, 3.748788], [10.683268, 0.0, 1.124776], [4.654395, 1.487, 1.134556], [-0.047964, -0.0, 4.339835], [5.980909, 1.487, 4.330055]]}}, {"material": "β-AlGaO₃", "is_an_ordered_model_of_an_alloy": true, "strains_along_the_cell_vectors_in_the_plane_percent": [0.0, 0.0], "principal_strains_in_the_plane_percent": [0.0, 0.0], "strain_along_the_growth_percent": -0.18, "mean_bonds_A": {"Al–O": 1.931, "Ga–O in tetrahedra": 1.842}, "electronic_permittivity_r2scan": 3.34, "share_of_exact_exchange": 0.299, "orbitals_of_the_edges_r2scan": {"valence": {"O 2p": 0.982, "Ga 4p": 0.007}, "conduction": {"O 2s": 0.309, "O 2p": 0.058, "Al 3s": 0.198, "Ga 4s": 0.426, "Ga 4p": 0.008}}, "gap_eV": {"r²SCAN": 3.946, "HSE06": 5.096, "dielectric-dependent hybrid": 6.348, "that hybrid with spin–orbit coupling": 6.349}, "structure_before_relaxing_A": {"symbols": ["O", "O", "O", "O", "O", "O", "O", "O", "O", "O", "O", "O", "Al", "Al", "Al", "Al", "Ga", "Ga", "Ga", "Ga"], "cell": [[12.031, 0.0, 0.0], [0.0, 2.974, 0.0], [-1.37547, 0.0, 5.545978]], "positions": [[1.833813, 0.0, 0.610058], [7.849313, 1.487, 0.610058], [5.61388, 0.0, 1.425316], [11.62938, 1.487, 1.425316], [9.348556, 0.0, 2.423593], [3.333056, 1.487, 2.423593], [1.306973, 0.0, 3.122386], [7.322473, 1.487, 3.122386], [5.04165, 0.0, 4.120662], [-0.97385, 1.487, 4.120662], [8.821716, 0.0, 4.935921], [2.806216, 1.487, 4.935921], [7.508562, 0.0, 1.741437], [1.493062, 1.487, 1.741437], [3.146967, 0.0, 3.804541], [9.162467, 1.487, 3.804541], [10.666239, 0.0, 1.136926], [4.650739, 1.487, 1.136926], [-0.010709, 0.0, 4.409053], [6.004791, 1.487, 4.409053]]}, "structure_after_relaxing_A": {"symbols": ["O", "O", "O", "O", "O", "O", "O", "O", "O", "O", "O", "O", "Al", "Al", "Al", "Al", "Ga", "Ga", "Ga", "Ga"], "cell": [[12.031, 0.0, 0.0], [0.0, 2.974, 0.0], [-1.41516, 0.0, 5.535791]], "positions": [[1.809234, -0.0, 0.648002], [7.824734, 1.487, 0.648002], [5.663588, -0.0, 1.438131], [11.679088, 1.487, 1.438131], [9.301031, -0.0, 2.425845], [3.285531, 1.487, 2.425845], [1.314809, -0.0, 3.109946], [7.330309, 1.487, 3.109946], [4.952252, -0.0, 4.09766], [-1.063248, 1.487, 4.09766], [8.806607, -0.0, 4.887789], [2.791107, 1.487, 4.887789], [7.492344, -0.0, 1.759351], [1.476844, 1.487, 1.759351], [3.123496, -0.0, 3.77644], [9.138996, 1.487, 3.77644], [10.650722, -0.0, 1.130637], [4.635222, 1.487, 1.130637], [-0.034882, -0.0, 4.405154], [5.980618, 1.487, 4.405154]]}}], "superlattice": {"thicknesses_A": {"β-Al₁.₅Ga₀.₅O₃": 13.7, "β-AlGaO₃": 13.8}, "atoms_held": [1, 4, 7, 10, 13, 16, 19, 21, 23, 25, 26, 28, 31, 34, 37, 39, 41, 44, 46, 48, 51, 53, 54, 56, 58, 60, 63, 66, 69, 72, 75, 78, 80, 82, 85, 88, 91, 93, 95, 98], "structure_before_relaxing_A": {"symbols": ["O", "O", "O", "O", "O", "O", "O", "O", "O", "O", "O", "O", "O", "O", "O", "O", "O", "O", "O", "O", "O", "O", "O", "O", "O", "O", "O", "O", "O", "O", "Al", "Al", "Al", "Al", "Al", "Al", "Al", "Al", "Al", "Al", "Al", "Al", "Al", "Ga", "Ga", "Ga", "Al", "Al", "Ga", "Ga", "O", "O", "O", "O", "O", "O", "O", "O", "O", "O", "O", "O", "O", "O", "O", "O", "O", "O", "O", "O", "O", "O", "O", "O", "O", "O", "O", "O", "O", "O", "Al", "Al", "Al", "Al", "Al", "Al", "Al", "Al", "Al", "Al", "Ga", "Ga", "Ga", "Ga", "Ga", "Ga", "Ga", "Ga", "Ga", "Ga"], "cell": [[12.031, 0.0, 0.0], [0.0, 2.974, 0.0], [5.00386, 0.0, 27.501005]], "positions": [[1.722427, 0.0, 0.595255], [12.357731, 0.0, 6.059866], [10.962035, 0.0, 11.524477], [7.842349, 1.487, 0.630036], [6.446653, 1.487, 6.094647], [5.050957, 1.487, 11.559258], [5.691074, 0.0, 1.434092], [4.295378, 0.0, 6.898703], [2.899682, 0.0, 12.363314], [11.601504, 1.487, 1.407299], [10.205808, 1.487, 6.87191], [8.810112, 1.487, 12.336521], [9.372116, 0.0, 2.366756], [7.97642, 0.0, 7.831367], [6.580724, 0.0, 13.295978], [3.250734, 1.487, 2.37423], [1.855038, 1.487, 7.838841], [12.490342, 1.487, 13.303452], [1.263188, 0.0, 3.097855], [11.898492, 0.0, 8.562466], [7.38457, 1.487, 3.090381], [5.988874, 1.487, 8.554992], [4.94423, 0.0, 4.030519], [3.548534, 0.0, 9.49513], [11.0648, 1.487, 4.057312], [9.669104, 1.487, 9.521923], [8.912877, 0.0, 4.869356], [7.517181, 0.0, 10.333967], [2.792955, 1.487, 4.834575], [13.428259, 1.487, 10.299186], [7.53922, 0.0, 1.743433], [6.143524, 0.0, 7.208044], [4.747828, 0.0, 12.672655], [1.423049, 1.487, 1.715823], [12.058353, 1.487, 7.180434], [10.662657, 1.487, 12.645045], [3.096084, 0.0, 3.721178], [1.700388, 0.0, 9.185789], [9.212255, 1.487, 3.748788], [7.816559, 1.487, 9.213399], [10.683268, 0.0, 1.124776], [9.287572, 0.0, 6.589387], [7.891876, 0.0, 12.053998], [4.654395, 1.487, 1.134556], [3.258699, 1.487, 6.599167], [13.894003, 1.487, 12.063778], [11.983036, 0.0, 4.339835], [10.58734, 0.0, 9.804446], [5.980909, 1.487, 4.330055], [4.585213, 1.487, 9.794666], [9.643414, 0.0, 17.077425], [8.228254, 0.0, 22.613216], [3.627914, 1.487, 17.077425], [14.243754, 1.487, 22.613216], [13.497768, 0.0, 17.867554], [12.082608, 0.0, 23.403345], [7.482268, 1.487, 17.867554], [6.067108, 1.487, 23.403345], [5.104211, 0.0, 18.855268], [15.720051, 0.0, 24.391059], [11.119711, 1.487, 18.855268], [9.704551, 1.487, 24.391059], [10.564149, 0.0, 14.003578], [9.148989, 0.0, 19.539369], [7.733829, 0.0, 25.07516], [4.548649, 1.487, 14.003578], [15.164489, 1.487, 19.539369], [13.749329, 1.487, 25.07516], [14.201592, 0.0, 14.991292], [12.786432, 0.0, 20.527083], [11.371272, 0.0, 26.062874], [8.186092, 1.487, 14.991292], [6.770932, 1.487, 20.527083], [5.355772, 1.487, 26.062874], [6.024947, 0.0, 15.781421], [4.609787, 0.0, 21.317212], [15.225627, 0.0, 26.853003], [12.040447, 1.487, 15.781421], [10.625287, 1.487, 21.317212], [9.210127, 1.487, 26.853003], [15.326524, 0.0, 18.188774], [13.911364, 0.0, 23.724565], [9.311024, 1.487, 18.188774], [7.895864, 1.487, 23.724565], [12.372836, 0.0, 14.670072], [10.957676, 0.0, 20.205863], [9.542516, 0.0, 25.741654], [6.357336, 1.487, 14.670072], [4.942176, 1.487, 20.205863], [15.558016, 1.487, 25.741654], [6.453902, 0.0, 17.56006], [5.038742, 0.0, 23.095851], [12.469402, 1.487, 17.56006], [11.054242, 1.487, 23.095851], [9.214458, 0.0, 15.298786], [7.799298, 0.0, 20.834577], [6.384138, 0.0, 26.370368], [3.198958, 1.487, 15.298786], [13.814798, 1.487, 20.834577], [12.399638, 1.487, 26.370368]]}, "structure_after_relaxing_A": {"symbols": ["O", "O", "O", "O", "O", "O", "O", "O", "O", "O", "O", "O", "O", "O", "O", "O", "O", "O", "O", "O", "O", "O", "O", "O", "O", "O", "O", "O", "O", "O", "Al", "Al", "Al", "Al", "Al", "Al", "Al", "Al", "Al", "Al", "Al", "Al", "Al", "Ga", "Ga", "Ga", "Al", "Al", "Ga", "Ga", "O", "O", "O", "O", "O", "O", "O", "O", "O", "O", "O", "O", "O", "O", "O", "O", "O", "O", "O", "O", "O", "O", "O", "O", "O", "O", "O", "O", "O", "O", "Al", "Al", "Al", "Al", "Al", "Al", "Al", "Al", "Al", "Al", "Ga", "Ga", "Ga", "Ga", "Ga", "Ga", "Ga", "Ga", "Ga", "Ga"], "cell": [[12.031, 0.0, 0.0], [0.0, 2.974, 0.0], [5.00386, 0.0, 27.501005]], "positions": [[1.752818, 0.0, 0.634557], [12.357731, 0.0, 6.059866], [10.971884, 0.0, 11.517341], [7.838348, 1.487, 0.625316], [6.446653, 1.487, 6.094647], [5.042783, 1.487, 11.556173], [5.683246, 0.0, 1.42518], [4.295378, 0.0, 6.898703], [2.893084, -0.0, 12.359284], [11.601408, 1.487, 1.381969], [10.205808, 1.487, 6.87191], [8.8133, 1.487, 12.356735], [9.371772, -0.0, 2.361827], [7.97642, 0.0, 7.831367], [6.560465, 0.0, 13.292072], [3.256379, 1.487, 2.382522], [1.855038, 1.487, 7.838841], [12.507658, 1.487, 13.311757], [1.261717, 0.0, 3.100783], [11.898492, 0.0, 8.562466], [7.381806, 1.487, 3.086026], [5.988874, 1.487, 8.554992], [4.946892, 0.0, 4.033387], [3.548534, 0.0, 9.49513], [11.066872, 1.487, 4.050256], [9.669104, 1.487, 9.521923], [8.912877, 0.0, 4.869356], [7.523174, 0.0, 10.340615], [2.792955, 1.487, 4.834575], [13.42731, 1.487, 10.296794], [7.533663, 0.0, 1.737158], [6.143524, 0.0, 7.208044], [4.731048, -0.0, 12.664676], [1.420033, 1.487, 1.734503], [12.058353, 1.487, 7.180434], [10.677105, 1.487, 12.638533], [3.103938, 0.0, 3.721527], [1.700388, 0.0, 9.185789], [9.211222, 1.487, 3.743691], [7.816559, 1.487, 9.213399], [10.672344, -0.0, 1.104612], [9.287572, 0.0, 6.589387], [7.891575, 0.0, 12.066181], [4.64594, 1.487, 1.120966], [3.258699, 1.487, 6.599167], [13.893659, 1.487, 12.060841], [11.983036, 0.0, 4.339835], [10.58724, 0.0, 9.800456], [5.980909, 1.487, 4.330055], [4.583845, 1.487, 9.792017], [9.64951, 0.0, 17.08398], [8.228254, 0.0, 22.613216], [3.626539, 1.487, 17.07482], [14.243754, 1.487, 22.613216], [13.497768, 0.0, 17.867554], [12.085324, -0.0, 23.406769], [7.482268, 1.487, 17.867554], [6.069883, 1.487, 23.393847], [5.104211, 0.0, 18.855268], [15.718534, 0.0, 24.393367], [11.119711, 1.487, 18.855268], [9.702443, 1.487, 24.387184], [10.542848, 0.0, 13.998007], [9.148989, 0.0, 19.539369], [7.733984, 0.0, 25.069008], [4.565335, 1.487, 14.010883], [15.164489, 1.487, 19.539369], [13.754922, 1.487, 25.084936], [14.19448, -0.0, 14.987098], [12.786432, 0.0, 20.527083], [11.362295, -0.0, 26.055099], [8.188854, 1.487, 15.014074], [6.770932, 1.487, 20.527083], [5.357822, 1.487, 26.031707], [6.033751, 0.0, 15.774404], [4.609787, 0.0, 21.317212], [15.263588, -0.0, 26.892362], [12.030795, 1.487, 15.778303], [10.625287, 1.487, 21.317212], [9.204413, 1.487, 26.848639], [15.326524, 0.0, 18.188774], [13.919243, 0.0, 23.725165], [9.311024, 1.487, 18.188774], [7.895106, 1.487, 23.718932], [12.355657, 0.0, 14.661512], [10.957676, 0.0, 20.205863], [9.536104, 0.0, 25.735238], [6.372022, 1.487, 14.664156], [4.942176, 1.487, 20.205863], [15.556887, 1.487, 25.760383], [6.453964, -0.0, 17.556079], [5.038742, 0.0, 23.095851], [12.467899, 1.487, 17.557296], [11.054242, 1.487, 23.095851], [9.215259, 0.0, 15.310678], [7.799298, 0.0, 20.834577], [6.374092, 0.0, 26.347958], [3.197993, 1.487, 15.295598], [13.814798, 1.487, 20.834577], [12.389888, 1.487, 26.356848]]}}, "run_times": ["r²SCAN relaxation of a strained layer in the DFT code, 2 runs (20 atoms): 17 to 29 s each on 16 vCPUs (AMD EPYC, Intel Xeon).", "r²SCAN bands and permittivity of a strained layer in the DFT code, 2 runs (20 atoms): 56 to 99 s each on 16 vCPUs (AMD EPYC).", "r²SCAN, HSE06, dielectric-dependent hybrid and spin–orbit levels of a strained layer in the DFT code, 2 runs (20 atoms): 45 to 83 s each on 16 vCPUs (AMD EPYC, Intel Xeon).", "r²SCAN relaxation of the superlattice (100 atoms): 77 s on 16 vCPUs (AMD EPYC)."]}